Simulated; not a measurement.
{"formula": "CsLiPaS3", "space_group": "Cmcm", "property": "effective masses", "method": {"name": "r²SCAN+rVV10 without spin–orbit coupling or phonons, as the bare bands' conductivity masses, averaged over each edge's carriers at 300 K", "program": "The DFT code and BoltzTraP2 26.3.1"}, "notes": ["A carrier's mass is the harmonic mean over directions.", "The distance to the next band is the least at one k-point, among the states within 0.1 eV of the edge.", "The masses are averaged over magnetic domains.", "The moments are held in their order, which a real crystal may have lost at 300 K. Another order, even of nearly the same energy, can halve or double a heavy mass.", "Values are capped at 50 mₑ. A heavier mass is only rough, and the interpolation's noise can make it far too light.", "In reality an actinide's 5f bands are much changed by spin–orbit coupling and by correlation, which are left out, so the figures for any edge that is made of them are only a rough guide.", "The remaining notes are on the crystal's structure and ground state.", "Few compounds of Pa have been made, so a missing competing phase is likelier than usual.", "A partly filled 5f shell has several states in r²SCAN, and a calculation can end in one that is up to 0.1 eV per atom above the lowest, with another gap and another ranking of the magnetic orders.", "r²SCAN puts the filled 5f levels of protactinium too high and the empty ones too low, so the real gap may be much wider than r²SCAN's.", "With spin–orbit coupling a gap in r²SCAN+rVV10 is usually too narrow, so it needn't be nearer the real one than the gap without.", "r²SCAN+rVV10 can choose the wrong magnetic order, or give one to a crystal that really has none."], "caution": "Some of these results are doubtful; see the notes after them.", "values": {"electron_mass_mₑ": 8.5, "electron_masses_by_direction_mₑ": {"along a": 4.9, "along c": 8.0, "along b": 42}, "electron_density_of_states_mass_mₑ": 12, "effective_density_of_conduction_states_at_300_K_per_cm3": 1.1e+21, "distance_to_the_next_conduction_band_of_its_spin_eV": 0.0, "hole_mass_mₑ": "over 50", "hole_masses_by_direction_mₑ": {"along c": "over 50", "along a": "over 50", "along b": "over 50"}, "hole_density_of_states_mass_mₑ": 25, "effective_density_of_valence_states_at_300_K_per_cm3": 3.1e+21, "distance_to_the_next_valence_band_of_its_spin_eV": 0.0}, "structure": {"cell": {"a": 4.138, "b": 14.839, "c": 10.675}, "sites": [["Cs", "4c", 0, 0.2618, 0.25], ["Li", "4c", 0, 0.5406, 0.25], ["Pa", "4a", 0, 0, 0], ["S", "4c", 0, 0.9548, 0.25], ["S", "8f", 0, 0.3836, 0.5504]], "relaxed_in": "r²SCAN+rVV10", "starting_structure": "a calculated one from the Open Quantum Materials Database"}, "ground_state": {"method": "r²SCAN+rVV10", "program": "dft", "energy_above_hull_meV_per_atom": 0, "magnetic_order": "antiferromagnetic", "kind_of_order_is_decided_in_this_method": false}, "notes_on_the_results": {"notes": ["Holes: 110 mₑ along c, 140 along a and 250 along b, with a harmonic mean of 150. Their density-of-states mass, with all bands and valleys, is 24.7 mₑ. At the edge's own wavevector, the next band of its spin lies 0.03 eV lower. Among the states within 0.1 eV of the edge, that vertical distance falls to zero.", "The gap of these bands, 0.82 eV, is well under HSE06's, 2.31, so their edges may be other states than the real ones, or have other shapes.", "The magnetic cell is twice as large as the crystal's primitive cell. That folds the bands, so the next band can be the same one, brought from another wavevector.", "The remaining notes are on the crystal's structure and ground state.", "The ground state's moments on protactinium are the spins alone, without the orbital moments that spin–orbit coupling brings. The real moments on protactinium, and their order, may be quite different, or they may vanish.", "The magnetic order is undecided, since the states that were compared may fill their orbitals differently."], "on_the_method": {"known_error": "We have no test on magnets or on bands as narrow as its electrons' and holes', whose masses depend strongly on the functional, and whose real carriers often hop as small polarons."}}, "run_times": {"this_property": ["r²SCAN+rVV10 single point with band energies, 6 runs (24 atoms, 60 k-points, spin-polarised): from 23 s (bands at 32 k-points) to 3.1 min (bands at 320 k-points) on 16 vCPUs, summing to 9.1 min.", "BoltzTraP2, band interpolation and Boltzmann transport (24 atoms, 22 bands, 475 irreducible k-points): 6 s on 4 vCPUs (AMD EPYC).", "Together these used 2.4 vCPU-hours."]}}